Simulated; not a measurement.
{"formula": "SrCaCu(PO4)2", "space_group": "P-1", "property": "surface energy and band edges", "of": {"face": "(0 0 1)", "termination": "Sr, with 2 O at 0.37 Å beneath it as cut"}, "method": {"name": "r²SCAN on a slab, with HSE06 for the band edges that are marked so", "program": "dft", "known_error": "Magnets with a gap are untested, and on ten faces of other crystals ionisation energies were on average 0.8 eV too low in r²SCAN and 0.4 eV off in HSE06, and up to 1.7 and 1.1 too low."}, "notes": ["The slab was started in the crystal's magnetic order, and no other was tried at the face.", "The band edges are the crystal's own, and leave out the face's states in the gap.", "The moments are sizes, for each element's outermost atoms, however deep those lie. Each is within a sphere whose radius is about 0.4 of its atom's shortest bond, so a change in that bond at the face changes the value by that alone.", "The cut breaks 15.3 Sr–O (2.50 to 2.64 Å) bonds per nm², for the two new faces together.", "The slab's atoms weren't shaken in DFT, so any distortion that orders the orbitals at the face may have been missed. In our tests with a U on six faces whose ions have a choice of orbitals, shaking lowered two surface energies, by 12 and 23%.", "The slab is bare and stoichiometric. A learned potential (PET-OMat) chose its cut and starting positions, from which r²SCAN relaxed it, with its middle held. A reconstruction may have been missed.", "The remaining notes are on the crystal's structure and ground state.", "r²SCAN can choose the wrong magnetic order, or give one to a crystal that really has none."], "caution": "The crystal's structure or ground state is in some doubt; see the notes after the results.", "values": {"surface_energy_J_per_m2": 0.7, "ionisation_energy_eV": 5.44, "electron_affinity_eV": 3.5, "ionisation_energy_hse06_eV": 6.61, "electron_affinity_hse06_eV": 2.39, "gap_at_face_eV": 1.74, "empty_surface_states_below_conduction_bottom_eV": 0.2, "tensile_surface_stress_averaged_over_directions_N_per_m": -0.4, "outer_atoms_move_out_from_slab_middle_A": {"Sr": -0.35}, "moment_within_spheres_of_topmost_atoms_μB": {"Cu": 0.69}, "their_moment_within_spheres_in_the_crystal_μB": {"Cu": 0.7}}, "structure": {"cell": {"a": 5.838, "b": 6.773, "c": 9.135, "alpha": 108.15, "beta": 103.42, "gamma": 98.05}, "sites": [["Sr", "2i", 0.2081, 0.193, 0.4263], ["Ca", "2i", 0.5209, 0.4195, 0.1681], ["Cu", "2i", 0.1482, 0.8427, 0.0405], ["P", "2i", 0.121, 0.585, 0.27], ["P", "2i", 0.3497, 0.0314, 0.7932], ["O", "2i", 0.0988, 0.4023, 0.1089], ["O", "2i", 0.0906, 0.4563, 0.6632], ["O", "2i", 0.1554, 0.9272, 0.8547], ["O", "2i", 0.1332, 0.7964, 0.2387], ["O", "2i", 0.2367, 0.9954, 0.6175], ["O", "2i", 0.3632, 0.5816, 0.3819], ["O", "2i", 0.4328, 0.082, 0.1865], ["O", "2i", 0.4538, 0.2689, 0.8979]], "relaxed_in": "r²SCAN", "starting_structure": "a calculated one from the Materials Project", "slab": {"atoms": 156, "thickness_A": 24.9, "surface_cell": {"a": 5.84, "b": 13.55, "gamma": 98.0}}}, "ground_state": {"method": "r²SCAN", "program": "dft", "energy_above_hull_meV_per_atom": 23, "magnetic_order": "antiferromagnetic"}, "notes_on_the_results": {"notes": ["The remaining notes are on the crystal's structure and ground state.", "Without a U, the gap in r²SCAN of a compound with moments on an open d shell can be several times too narrow."]}, "run_times": {"this_property": ["The learned potential PET-OMat, first guess at the structure, which DFT may not use (52 atoms): 17 s on 4 vCPUs (Intel Xeon).", "The learned potential PET-OMat, screening and relaxations of candidate slabs, 6 runs: from 10 s (at most 96 atoms) to 25 min (at most 200 atoms, 11 faces) on 16 vCPUs (AMD EPYC), summing to 35 min.", "r²SCAN relaxation in a fixed cell, 2 runs (6 k-points, spin-polarised, cell with vacuum, 6 steps): 98 s (104 atoms) and 2.4 min (52 atoms) on 16 vCPUs.", "r²SCAN single point, 3 runs (52 atoms, spin-polarised): from 57 s (24 k-points) to 1.7 min (12 k-points, cell with vacuum) on 4 vCPUs (Intel Xeon), summing to 4.1 min.", "r²SCAN single point (104 atoms, 8 k-points, spin-polarised, cell with vacuum): 1.8 min on 16 vCPUs (AMD EPYC).", "r²SCAN relaxation in a fixed cell, 4 runs (spin-polarised, cell with vacuum): from 1.8 min (104 atoms, 6 k-points, 6 steps) to 11 min (156 atoms, 8 k-points, 8 steps) on 16 vCPUs (Intel Xeon), summing to 21 min.", "r²SCAN single point, 8 runs (spin-polarised): from 29 s (52 atoms, 6 k-points, cell with vacuum) to 7.7 min (156 atoms, 10 k-points, cell with vacuum) on 16 vCPUs, summing to 22 min.", "r²SCAN single point with band energies, 4 runs (spin-polarised): from 52 s (52 atoms, 16 k-points, bands at 1 k-point) to 10 min (156 atoms, 10 k-points, bands at 22 k-points, cell with vacuum) on 16 vCPUs (Intel Xeon), summing to 25 min.", "HSE06 single point with band energies (52 atoms, 16 k-points, bands at 1 k-point, spin-polarised): 57 s on 32 vCPUs (Intel Xeon).", "HSE06 single point, 3 runs (spin-polarised, cell with vacuum): from 4.7 min (52 atoms, 6 k-points) to 14 min (104 atoms, 3 k-points) on 16 vCPUs (Intel Xeon), summing to 26 min.", "Together these used 37 vCPU-hours.", "These runs were for 3 cuts of its faces together."]}}